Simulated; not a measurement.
{"formula": "PbCu(SO4)(OH)2", "space_group": "P2_1/m", "property": "lattice thermal conductivity", "of": {"temperature_K": 600}, "method": {"name": "the phonons' Boltzmann equation with three-phonon, four-phonon and isotope scattering but none by spins, and wave-like tunnelling between branches, on forces from r²SCAN+rVV10", "program": "The DFT code, phono3py 4.13 and FourPhonon 1.3, with our own scripts for the force constants", "known_error": "In our tests near 300 K, some in PBEsol, crystals that were too anharmonic for this method or had imaginary modes came out at 0.3 to 4 times the measured value."}, "notes": ["The forces are those of the ferromagnetic state that was calculated, at 0 K. Heat that the spins carry is left out, and so is their scattering of phonons. That scattering would lower the lattice's part, above all where the spins are disordered. In our test at 300 K, MnF₂, MnO and MnTe, and NiO and Fe₂O₃ with a U, came out at 0.7 to 1.4 times their measured conductivities, but Cr₂O₃ at 3.4 times.", "Wavevectors q are in the reciprocal axes of the conventional cell.", "The vibrations are calculated without spin–orbit coupling, which can shift them with such heavy atoms.", "The remaining notes are on the crystal's structure and ground state.", "r²SCAN binds monovalent Cu in oxides too weakly against divalent Cu and the metal, by about 0.1 eV for each Cu atom in our test against measurement. So it makes Cu₂O unstable against CuO and Cu, though the real one is stable.", "A non-collinear magnetic order, of which none was calculated, may be lower.", "Without a U, the gap in r²SCAN+rVV10 of a compound with moments on an open d shell can be several times too narrow.", "r²SCAN+rVV10 can choose the wrong magnetic order, or give one to a crystal that really has none."], "caution": "Some of these results are doubtful; see the notes after them.", "structure": {"cell": {"a": 4.628, "b": 5.59, "c": 9.799, "beta": 105.2}, "sites": [["Pb", "2e", 0.0129, 0.25, 0.3434], ["Cu", "2a", 0, 0, 0], ["H", "2e", 0.2464, 0.25, 0.8635], ["H", "2e", 0.6042, 0.25, 0.0555], ["S", "2e", 0.5418, 0.25, 0.6681], ["O", "2e", 0.2191, 0.25, 0.6667], ["O", "2e", 0.2548, 0.25, 0.9639], ["O", "2e", 0.5743, 0.25, 0.5229], ["O", "2e", 0.8268, 0.25, 0.095], ["O", "4f", 0.3179, 0.5325, 0.2534]], "relaxed_in": "r²SCAN+rVV10", "starting_structure": "a measured one from the Crystallography Open Database"}, "values": {"conductivity_W_per_m_K": null}, "ground_state": {"method": "r²SCAN+rVV10", "program": "dft", "energy_above_hull_meV_per_atom": 10, "magnetic_order": "ferromagnetic", "kind_of_order_is_decided_in_this_method": false}, "notes_on_the_results": {"notes": ["The conductivity isn't settled, since the calculation gives its phonons a mean width of 18.1% of their frequencies, counting none as over 100%, which is too wide for the method, whose limit is 8%. That width may be the method's error, since the crystal has stiff bonds, with phonons up to 3578 cm⁻¹, and where such bonds swing, as in a molecular ion, this method can overstate four-phonon scattering. Without four-phonon scattering, whose calculated rates are unsure once they are so high, the mean width would be 7.0%. The fitted force constants give no imaginary phonon.", "Much of the heat would pass by tunnelling between modes, which this method overestimates in a crystal of weakly bound layers, chains or molecules. The solution itself came to 1.01 W/(m K), as a mean over directions. That and the figures below may be far off, and count as no values. In our tests, crystals that were too anharmonic mostly came out at 0.4 to 0.9 times their measured conductivities, but CuI at 4 times. The force constants were fitted to the forces in 70 randomly displaced supercells, with Born charges found by perturbation theory with PBEsol+U, on the crystal as relaxed in that, with a U of 7 eV on Cu.", "By direction, the solution came to 0.89 W/(m K) along a, 1.31 along b and 0.83 along c. The lowest isn't settled, since much of it is tunnelling between modes, which this method overestimates across weakly bound layers or chains. The middle principal value, 0.89, may be too high, since 69% of it is tunnelling between modes, which this method overestimates across weakly bound chains or molecules.", "The heat capacity is 3.02 MJ/(m³ K). In displacements as large as classical thermal motion's, the cubic forces are 21% of the harmonic ones. The strongest bonds set that figure, which says little of a loosely held atom. Over all the modes, most of which carry little heat, the phonons' widths are on average 18.1% of their frequencies, and would be 7.0% without four-phonon scattering. Four-phonon collisions make 33% of the scattering of those that carry the heat.", "Half of the heat is carried by phonons below 100 cm⁻¹, and nine tenths below 390, in a spectrum that reaches 3578 and whose widest gap runs from 1190 to 3009. Half is carried by free paths of over 1.4 nm, in modes that hold 2.3% of the heat capacity. Half is carried by phonons that are faster than 1.9 km/s, and half by those that live longer than 0.56 ps. These medians follow whichever modes still carry the heat, so more scattering can raise them.", "By frequency, in steps of 50 cm⁻¹ from zero, the shares of the heat are 33, 17, 6, 13, 12, 4, 2, 3, 1 and 3%, with 4% above 500. By branch, counted from the lowest at each wavevector, the first 6 carry 7, 14, 10, 3, 3 and 3%, and the other 60 together 60%.", "These are the 8 modes with the largest shares of the heat on this mesh of 315 wavevectors, each with its number of equivalent wavevectors, its frequency, speed and lifetime, and their joint share: branch 3 at q = (0, 0, 1/5), ×2, 27 cm⁻¹, 3.6 km/s, 5.8 ps, 3.1%; branch 3 at q = (1/9, 0, −1/9), ×2, 32 cm⁻¹, 3.3 km/s, 4.1 ps, 2.3%; branch 2 at q = (0, 0, 1/5), ×2, 13 cm⁻¹, 1.9 km/s, 13 ps, 1.9%; branch 1 at q = (0, 0, 1/5), ×2, 12 cm⁻¹, 1.8 km/s, 12 ps, 1.7%; branch 2 at q = (1/9, 0, 4/45), ×2, 21 cm⁻¹, 2.0 km/s, 7.9 ps, 1.5%; branch 2 at q = (0, 1/7, 0), ×2, 17 cm⁻¹, 2.0 km/s, 6.5 ps, 1.5%; branch 2 at q = (1/9, 0, −1/9), ×2, 15 cm⁻¹, 1.9 km/s, 6.6 ps, 1.2%; branch 3 at q = (0, 1/7, 0), ×2, 33 cm⁻¹, 2.7 km/s, 2.8 ps, 1.2%. The modes nearest Γ also stand for the longer waves that the mesh misses, so their shares, and those of the lowest frequencies, depend on the mesh. The four-phonon rates are sampled at random, so the lifetime and share of a mode that is scattered mostly that way can be far off.", "It would be 29% higher without four-phonon scattering, the same with one isotope of each element, and the same by relaxation times, which treat every collision as resisting the flow. Tunnelling between modes gives 61% of it, or 0.61 W/(m K), which is left out of the shares of the heat above. Our own correction for the longest sound waves, which phono3py's mesh samples poorly, gives 3% of the conductivity. In grains of 100 nm, whose walls scatter every phonon, it is 0.99 W/(m K), or 98% as much. That includes 0.61 W/(m K) of tunnelling, which was calculated again with the walls' scattering added to the modes' widths. Of the heat in those grains, tunnelling aside, half is carried below 116 cm⁻¹ and nine tenths below 394, and the lowest three branches carry 29%. Tunnelling isn't calculated again for the mean values without four-phonon scattering and with one isotope of each element, but is held at 0.61 W/(m K).", "By the fitted force constants, the lowest optical mode at Γ is 43 cm⁻¹, moving the atoms mostly along b, with 86% of its kinetic energy on Pb; and the lowest mode of the waves that double the cell, at q = (1/2, 0, 0), is 24 cm⁻¹, moving the atoms mostly along b, with 85% of its kinetic energy on Pb. Under 40 cm⁻¹ the fit can be off by tens of cm⁻¹, and can hide a weak instability. A mode can be low because its atoms are heavy, so these shares needn't show which atom is held most loosely.", "At 600 K its phonons are strongly damped. Heat then also shifts their frequencies, which is left out, and can change the value by a third or more. The widths and the four-phonon share may be too high, and the conductivity too low, since the crystal has stiff bonds, with phonons up to 3578 cm⁻¹, and where such bonds swing, as in a molecular ion, this method can overstate four-phonon scattering. Hydrogen's zero-point motion is large, and its effect on the force constants is left out. In our test, r²SCAN gave LiH 1.5 times its measured conductivity, and NaH 3 times a pressed pellet's.", "A separate calculation of its harmonic spectrum, by frozen waves, found no imaginary mode at its own wavevectors.", "The remaining notes are on the crystal's structure and ground state.", "The magnetic order is undecided, since the lowest states are too close to rank with confidence.", "The gap depends on the order: in r²SCAN+rVV10 and on the same k-points, another state, with opposed spins and no net moment, has a gap that is 0.50 eV wider."]}, "run_times": {"this_property": ["Drawing of randomly displaced supercells: 2 s on 4 vCPUs (Intel Xeon).", "r²SCAN+rVV10 single point, 74 runs (spin-polarised): from 12 s (66 atoms, 8 k-points) to 57 s (110 atoms, 12 k-points) on 16 vCPUs (AMD EPYC), summing to 40 min.", "PBEsol+U single point, 4 runs (22 atoms, spin-polarised): from 10 s (24 k-points, light settings) to 18 s (40 k-points) on 4 vCPUs (AMD EPYC), summing to 52 s.", "PBEsol+U search for the lowest filling of the orbitals, 2 runs (22 atoms, 18 k-points, spin-polarised, light settings): 14 to 35 s each on 4 vCPUs (AMD EPYC).", "PBEsol+U relaxation, 2 runs (22 atoms, spin-polarised): 16 s (168 k-points, 2 steps) and 19 s (40 k-points, 9 steps) on 16 vCPUs (AMD EPYC).", "PBEsol+U single point with band energies, 3 runs (22 atoms, 168 k-points, spin-polarised): from 16 s (bands at 27 k-points) to 26 s (bands at 92 k-points) on 16 vCPUs (AMD EPYC), summing to 60 s.", "PBEsol+U DFPT permittivity and Born charges with their ground state (22 atoms, 75 k-points, further k-points of its own for the field's response, spin-polarised): 57 s on 16 vCPUs (AMD EPYC).", "phono3py and FourPhonon, phonon Boltzmann transport with three-phonon scattering and randomly sampled four-phonon processes, after a fit of force constants to given forces (22 atoms, 315 three-phonon q-points): 8.4 min on 16 vCPUs (AMD EPYC).", "Together these used 14 vCPU-hours."]}}